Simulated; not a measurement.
{"formula": "Lu2CI2", "space_group": "R-3m", "property": "refractive index and optical absorption", "method": {"name": "r²SCAN with spin–orbit coupling, by independent particles, with the shift that would give HSE06's gap without the coupling, and without excitons, local fields or phonons", "program": "dft", "known_error": "In our tests it missed 15 measured gaps of compounds of Tl, Pb or Bi by 0.4 eV on average, mostly too low, and eight refractive indices were 4% too high."}, "notes": ["Each transition is smeared by 0.1 eV, which limits how well an onset is placed.", "Local fields would lower the index and the absorption most for light polarised perpendicular to its layers. In our tests on four layered semiconductors, that index less the one within the layers was 0.2 to 0.6 too high, so a large birefringence may be half the real one, and a small one many times too small or of the wrong sign.", "The onsets share the error of HSE06's gap. In our tests on 150 semiconductors to which it gave 1 to 4 eV, HSE06 missed the measured gap by 0.3 eV on average, and was up to about 1 eV too narrow in ionic ones.", "The remaining notes are on the crystal's structure and ground state.", "With spin–orbit coupling a gap in r²SCAN+rVV10 is usually too narrow, so it needn't be nearer the real one than the gap without."], "caution": "The crystal's structure or ground state is in some doubt; see the notes after the results.", "values": {"refractive_index_at_long_wavelengths": 2.79, "electronic_permittivity": 7.81, "refractive_index_at_589_nm": 3.04, "refractive_index_at_589_nm_by_polarisation": {"across c": 3.13, "along c": 2.96}, "birefringence_at_long_wavelengths": 0.27, "birefringence_at_589_nm": 0.165, "abbe_number": null, "onset_of_direct_absorption_at_1_per_μm_eV": 1.7, "onset_above_band_gap_eV": 0.9, "onset_of_direct_absorption_at_10_per_μm_eV": 1.78, "direct_absorption_at_589_nm_per_μm": 18, "efficiency_of_an_ideal_solar_cell_0.5_μm_thick_by_direct_absorption_percent": 10.2}, "structure": {"cell": {"a": 3.76, "c": 30.87}, "sites": [["Lu", "6c", 0, 0, 0.3739], ["C", "3a", 0, 0, 0], ["I", "6c", 0, 0, 0.2243]], "relaxed_in": "r²SCAN+rVV10", "starting_structure": "a calculated one, made by putting other elements into a structure from the Materials Project or the Crystallography Open Database and relaxing it with the learned potential PET-OMat"}, "ground_state": {"method": "r²SCAN+rVV10", "program": "dft", "energy_above_hull_meV_per_atom": 0, "magnetic_order": "none"}, "notes_on_the_results": {"notes": ["Every transition is moved up by 0.46 eV, which without the coupling would make the least direct gap 1.75 eV, as in HSE06. The coupling narrows r²SCAN's least direct gap by 0.06 eV, to 1.24 eV, which the shift makes 1.70 eV. It narrows r²SCAN's band gap by 0.28 eV, and the same change turns the 1.08 eV in HSE06 into 0.80 eV.", "Some polarisation reaches 1 per μm at 1.70 eV, and at 1.98 eV all of them do, a spread of 0.29 eV. By axis, it is first reached at 1.70 eV across c and 1.98 eV along c.", "Up to 9 eV, the mean ε₂, smoothed by 0.1 eV, has peaks of 5.2 at 2.0 eV, 5.5 at 3.1 eV and 10 at 6.7 eV.", "Light of 589 nm lies above the direct gap, so the index there is the real part of a complex one, which we haven't tested and which can change fast with the wavelength. The mean index doesn't rise from 656 nm to 486, where it is 3.32 and 2.74, so it has no Abbe number.", "Sunlight (AM1.5G) offers 54.5 mA/cm² above the band gap of 0.80 eV, of which a film 500 nm thick on a mirror, with no reflection at its front, absorbs 22.5 by direct transitions. With only the radiative loss of a perfect absorber with that gap, a film's efficiency would be 10.2%. With so indirect a gap a real film also absorbs with a phonon's help, as silicon does, and could be far more efficient.", "Without the coupling, by the same functional and shift, absorption would reach 1 per μm at 1.75 eV, which is 0.67 eV above its band gap of 1.08 eV; the spread between polarisations would be 0.24 eV; at 589 nm the absorption would be 20 per μm and the index 3.00; a film's efficiency would be 14.7%.", "The remaining notes are on the crystal's structure and ground state.", "At its size, the gap in r²SCAN+rVV10 is typically 20 to 40% too narrow, by our tests, and can be under half the real one."]}, "run_times": {"this_property": ["r²SCAN single point, 2 runs (5 atoms): 8 s (100 k-points) and 16 s (432 k-points) on 4 vCPUs (Intel Xeon).", "r²SCAN single point with band energies, 2 runs (5 atoms, 169 k-points): 9 s (bands at 8 k-points) and 19 s (bands at 112 k-points) on 4 vCPUs (Intel Xeon).", "HSE06 single point with band energies (5 atoms, 121 k-points, bands at 3 k-points): 20 s on 16 vCPUs (Intel Xeon).", "r²SCAN+SOC single point with band energies (5 atoms, 121 k-points, with a search for the band edges over many further k-points): 8 s on 16 vCPUs (Intel Xeon).", "r²SCAN+SOC single point with independent-particle optics (5 atoms, 432 k-points, 27,648-point k-mesh for the optics, 156 bands): 22 min on 16 vCPUs (Intel Xeon).", "r²SCAN single point with independent-particle optics (5 atoms, 432 k-points, 27,648-point k-mesh for the optics, 78 bands): 2.3 min on 16 vCPUs (Intel Xeon).", "r²SCAN single point with independent-particle optics (5 atoms, 338 k-points, 169-point k-mesh for the optics, 78 bands, k·p interpolation between the k-points): 41 s on 4 vCPUs (Intel Xeon).", "Together these used 6.7 vCPU-hours."]}}